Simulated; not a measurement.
{"formula": "CsErVBr6", "space_group": "P312", "property": "refractive index and optical absorption", "method": {"name": "r²SCAN+U+rVV10 by independent particles, moved to HSE06's gap, without excitons, local fields, phonons or spin–orbit coupling", "program": "our DFT code", "known_error": "We have no test on magnets or with 4f electrons held in the core, and in our tests on 54 other crystals with direct gaps over 1.2 eV, it missed the refractive index measured below the gap by 3% on average."}, "notes": ["In a magnet one shift for all transitions is crude, and those within an ion's own shell, which colour many such crystals, are missing. The 4f electrons of Er are held in the core, so every transition from or to them is missing, and the real crystal can absorb light below these onsets.", "The onsets share the error of HSE06's gap. In our tests on 44 magnetic insulators of 3d metals, HSE06 missed the measured gap, mostly an edge of absorption, by 0.7 eV on average, and was usually too wide.", "Coordinates of k are in the reciprocal axes of the conventional cell.", "The remaining notes are on the crystal's structure and ground state.", "Er is calculated as trivalent, with its 4f electrons held in the core, so their moment and levels are left out. Its PAW file is pslibrary's, regenerated with an added f projector that was set by agreement with VASP.", "In our tests on five chlorides and bromides, the gap in r²SCAN with a U was up to 1.5 eV too narrow.", "r²SCAN+U+rVV10 can choose the wrong magnetic order, or give one to a crystal that really has none."], "caution": "Some of these results are doubtful; see the notes after them.", "values": {"refractive_index_at_long_wavelengths": 1.73, "electronic_permittivity": 3.0, "refractive_index_at_589_nm": 1.76, "refractive_index_at_589_nm_by_polarisation": {"across c": 1.77, "along c": 1.75}, "birefringence_at_long_wavelengths": 0.012, "birefringence_at_589_nm": 0.014, "abbe_number": 33, "onset_of_direct_absorption_at_1_per_μm_eV": 4.29, "onset_above_band_gap_eV": 0.11, "onset_of_direct_absorption_at_10_per_μm_eV": 5.99, "direct_absorption_at_589_nm_per_μm": 0, "efficiency_of_an_ideal_solar_cell_0.5_μm_thick_by_direct_absorption_percent": 0.0}, "structure": {"cell": {"a": 6.909, "c": 8.206}, "sites": [["Cs", "1a", 0, 0, 0], ["Er", "1d", "1/3", "2/3", 0.5], ["V", "1f", "2/3", "1/3", 0.5], ["Br", "6l", 0.3666, 0.0115, 0.3099]], "relaxed_in": "r²SCAN+U+rVV10 (U = 1 eV on V)", "starting_structure": "a calculated one from the Alexandria database"}, "ground_state": {"method": "r²SCAN+U+rVV10", "program": "our DFT code", "energy_above_hull_meV_per_atom": 46, "magnetic_order_without_4f_moments": "ferromagnetic", "kind_of_order_is_decided_in_this_method": false}, "notes_on_the_results": {"notes": ["Every transition is moved up by 1.01 eV, which makes the least direct gap 4.25 eV, as in HSE06. The band gap in HSE06 is 4.18 eV, and without a phonon or the flip of a spin nothing is absorbed between the two.", "The transition across r²SCAN+U+rVV10's least direct gap, at a point near k = (0.26, 0.23, 0.38), is forbidden or nearly so: its Kane energy 2|p|²/m is under 0.01 eV. The first transition at that point whose mean Kane energy is 1 eV or more lies 2.22 eV higher.", "Some polarisation reaches 1 per μm at 4.28 eV, but from 4.48 to 4.65 eV none does, and only at 4.68 eV do they all. By axis, it is first reached at 4.28 eV across c and 4.68 eV along c. In between, the strongest absorption falls back to 0.00 per μm, at 4.58 eV.", "Up to 11 eV, the mean ε₂, smoothed by 0.1 eV, has peaks of 0.28 at 4.9 eV, 3.8 at 6.8 eV and 4.3 at 9.1 eV.", "A weaker band lies below the main absorption, and the onset at 1 per μm may be either's.", "The remaining notes are on the crystal's structure and ground state.", "The magnetic order is undecided, since the lowest states are too close to rank with confidence."]}, "run_times": {"this_property": ["Our DFT code, HSE06 single point with band energies (9 atoms, 3×3×3 k-mesh, bands at 4 k-points, spin-polarised): 2.3 min on 16 vCPUs (Intel Xeon).", "Our DFT code, r²SCAN+U+rVV10 single point with independent-particle optics (9 atoms, 150 k-points, 75-point k-mesh for the optics, 107 bands, k·p interpolation between the k-points, spin-polarised): 24 s on 16 vCPUs (AMD EPYC).", "Our DFT code, r²SCAN+U+rVV10 single point with independent-particle optics (9 atoms, 150 k-points, 1 k-point for the optics, 33 empty bands, spin-polarised): 40 s on 16 vCPUs (Intel Xeon).", "Together these used 54 vCPU-minutes."]}}